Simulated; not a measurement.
{"series": "Permittivity and gap: rutile TiO₂ with 1 Zn for Ti and 2 M for Ti in 8 formula units, in the lowest arrangement found, stress-free", "what_changes": "M", "about": "These values are gathered from the members' own records, and the series may have further members that aren't given here. A pair of members is compared in the methods that have both. The methods disagree on it if two put it in opposite orders, each by more than any stated margin, and it's otherwise too close to tell if one is within that margin. Signs are counted likewise. A percentage is null where the mean size is within the margin. Agreement between methods doesn't show that they're right.", "quantities": [{"quantity": "1000 over the mean static permittivity", "methods_and_checks": ["DFT in VASP at 0 K, in small ordered cells, from structures that the learned potential PET-MAD proposed. Each functional has its own relaxations. A ferroelectric cell's permittivity is that of one frozen domain. So a dopant or strain that makes it more polar can lower it here, and yet raise it at room temperature, by bringing the Curie point nearer. No such permittivity has a check against measurements. Of the checks against measurements that bear on such cells, r²SCAN+rVV10 passed 1 and missed 3, as the members' records say. It missed the check of changes with doping and alloying. A doped cell is one arrangement in one shape of cell, either of which can decide the sign of a change. Undoped rutile TiO₂ is much too soft here. Its permittivity in r²SCAN+rVV10 is about 270 along a and 440 along c, against a measured 90 and 167 at room temperature, and 115 and 251 at 4 K (Samara and Peercy). So it probably turns polar too readily with strain or dopants. In PBEsol even the stress-free crystal distorts, by its vibration at (½, ½, ¼), which the real one doesn't."], "agreement": {"margin": 0.3, "all methods": {"on_each_pair's_order": {"agree": 0, "disagree": 1}}, "PBEsol against r²SCAN+rVV10": {"on_each_pair's_order": {"agree": 0, "disagree": 1}, "mean_difference": -4.45, "mean_absolute_difference_as_percent_of_the_mean_size": 59.7}}}, {"quantity": "the permittivity between fields of ±1 MV/cm along the most polarisable axis", "methods_and_checks": ["DFT in VASP at 0 K, in small ordered cells, from structures that the learned potential PET-MAD proposed. Each functional has its own relaxations. Of the checks against measurements that bear on such cells, r²SCAN+rVV10 passed none and missed 1, as the members' records say. A doped cell is one arrangement in one shape of cell, either of which can decide the sign of a change."], "agreement": {"margin": 3.4, "all methods": {"on_each_pair's_order": {"agree": 1, "disagree": 0}}, "PBEsol against r²SCAN+rVV10": {"on_each_pair's_order": {"agree": 1, "disagree": 0}, "mean_difference": 28.4, "mean_absolute_difference_as_percent_of_the_mean_size": 25.0}}}, {"quantity": "the gap, in eV", "methods_and_checks": ["DFT in VASP at 0 K, in small ordered cells, from structures that the learned potential PET-MAD proposed. Each functional has its own relaxations, but for the hybrids and any G₀W₀, which are on the r²SCAN+rVV10 structures. Of the checks against measurements that bear on such cells, HSE06 passed 1 and missed none, as the members' records say. A doped cell is one arrangement in one shape of cell, either of which can decide the sign of a change."], "agreement": {"margin": 0.02, "all methods": {"on_each_pair's_order": {"agree": 0, "disagree": 1}}, "PBEsol against r²SCAN+rVV10": {"on_each_pair's_order": {"agree": 0, "disagree": 0, "too_close_to_tell": 1}, "mean_difference": -0.405, "mean_absolute_difference_as_percent_of_the_mean_size": 16.7}, "HSE06 against r²SCAN+rVV10": {"on_each_pair's_order": {"agree": 0, "disagree": 0, "too_close_to_tell": 1}, "mean_difference": 1.23, "mean_absolute_difference_as_percent_of_the_mean_size": 50.8}, "dielectric-dependent hybrid against r²SCAN+rVV10": {"on_each_pair's_order": {"agree": 0, "disagree": 0, "too_close_to_tell": 1}, "mean_difference": 1.05, "mean_absolute_difference_as_percent_of_the_mean_size": 43.4}}}]}